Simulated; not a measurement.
{"formula": "MnCo3", "space_group": "P-6m2", "property": "surface energy and work function", "of": {"face": "(0 0 0 1)", "terminations": ["Co, with Mn at 2.11 Å beneath it as cut", "Co, with Co at 1.94 Å and Mn at 4.05 Å beneath it as cut"]}, "method": {"name": "r²SCAN on a slab", "program": "dft", "known_error": "In our r²SCAN tests on four faces of Fe and Ni, work functions were 0.25 to 1.0 eV too low, and Fe's mean surface energy matched measurement; other magnets' are untested."}, "notes": ["The slab was started in the crystal's magnetic order, and no other was tried at the face.", "The surface stress is rough: in our test on one face of a metal, it went from 0.8 to 1.9 N/m with the mesh and the thickness.", "The moments are sizes, for each element's outermost atoms, however deep those lie. Each is within a sphere whose radius is about 0.4 of its atom's shortest bond, so a change in that bond at the face changes the value by that alone.", "The cut breaks 52.7 Co–Co (2.44 Å) bonds per nm², for the two new faces together.", "The slab's two sides differ, so its energy and stress are their means, and any pair of numbers is in the order of the terminations.", "The slab is bare and stoichiometric. A learned potential (PET-OMat) chose its cut and starting positions, from which r²SCAN relaxed it, with its middle held. A reconstruction may have been missed, and no other thickness was tried.", "The remaining notes are on the crystal's structure and ground state.", "r²SCAN puts the magnetic metals Cr, Fe and Co too low in energy beside many of their compounds, so one that has been made can seem unstable, most of all where that element is among its competing phases.", "r²SCAN can give a metal moments that are too large, or that the real one lacks, and can choose the wrong order."], "caution": "Some of these results are doubtful; see the notes after them.", "structure": {"cell": {"a": 2.564, "c": 8.103}, "sites": [["Mn", "1a", 0, 0, 0], ["Co", "1b", 0, 0, 0.5], ["Co", "2h", "1/3", "2/3", 0.2607]], "relaxed_in": "r²SCAN", "starting_structure": "a calculated one from the Alexandria database", "slab": {"atoms": 8, "thickness_A": 16.2, "surface_cell": {"a": 2.56, "b": 2.56, "gamma": 120.0}}}, "values": {"mean_surface_energy_J_per_m2": 2.1, "work_function_eV": [5.15, 4.81], "mean_tensile_surface_stress_averaged_over_directions_N_per_m": 2.1, "outer_atoms_move_out_from_slab_middle_A": [{"Co": -0.04}, {"Co": -0.05}], "moment_within_spheres_of_topmost_atoms_μB": [{"Co": 2.06, "Mn": 3.47}, {"Co": 1.99, "Mn": 3.46}], "their_moment_within_spheres_in_the_crystal_μB": [{"Co": 1.94, "Mn": 3.44}, {"Co": 1.9, "Mn": 3.44}]}, "ground_state": {"method": "r²SCAN", "program": "dft", "energy_above_hull_meV_per_atom": 247, "magnetic_order": "ferromagnetic"}, "notes_on_the_results": {"notes": ["The crystal itself has a stress across the face that comes to 0.4 N/m, so the surface stress may be off by about as much.", "The remaining notes are on the crystal's structure and ground state.", "Another structure of this formula, one from the Materials Project in space group Pm-3m, lies 105 meV per atom below the crystal."]}, "run_times": {"this_property": ["The learned potential PET-OMat, first guess at the structure, which DFT may not use (4 atoms): 9 s on 4 vCPUs (AMD EPYC).", "The learned potential PET-OMat, screening and relaxations of candidate slabs, 3 runs (at most 96 atoms): from 27 s (1 face) to 2.1 min (14 faces) on 16 vCPUs, summing to 3.0 min.", "r²SCAN relaxation in a fixed cell, 4 runs (spin-polarised, cell with vacuum): from 11 s (8 atoms, 225 k-points, 4 steps) to 6.5 min (20 atoms, 75 k-points, 6 steps) on 16 vCPUs, summing to 13 min.", "r²SCAN single point, 4 runs (spin-polarised): from 22 s (4 atoms, 3,872 k-points) to 2.9 min (4 atoms, 4,774 k-points) on 4 vCPUs (AMD EPYC), summing to 5.3 min.", "r²SCAN single point, 3 runs (20 atoms, 154 k-points, spin-polarised, cell with vacuum): 1.8 to 5.1 min each on 16 vCPUs, summing to 9.0 min.", "Together these used 7.1 vCPU-hours.", "These runs were for 4 cuts of its faces together."]}}